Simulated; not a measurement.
{"formula": "KPaSe2S", "space_group": "P4/mmm", "property": "relaxed structure and formation energy", "method": {"name": "r²SCAN+rVV10", "program": "dft", "known_error": "On compounds of Pa to Cm in our tests, with or without rVV10, it missed over 50 measured formation enthalpies by 0.07 to 0.08 eV per atom and 147 volumes by 2.2% on average. Its competing phases and elements may have used any of our builds. Put on one zero, their energies agreed within 0.13 meV per atom in nine of ten, but about one magnetic run in fifty ended in another state."}, "notes": ["A learned potential took the relaxation's first steps, and DFT finished it. No distortion of lower symmetry was looked for, except any that an order of spins or orbitals brings, so the crystal may be unstable against one.", "The values with spin–orbit coupling rest on a further run, with no atom moved. All the others leave it out. With Pa to Cm we haven't tested the coupling's effect on the formation energy against measurement, and it can differ much between functionals and between programs.", "The hull is built from a list of measured and predicted phases of these elements, in the same method. Most of those were relaxed by a learned potential and then loosely by DFT, which in a few left the potential's cell as it was.", "In our tests the cohesive energies of Th to Cm missed by up to 1 eV per atom.", "Our list of phases has no other structure of this formula, so none was compared.", "Few compounds of Pa have been made, so a missing competing phase is likelier than usual.", "Protactinium has no stable isotope, so this crystal is radioactive.", "With spin–orbit coupling a gap in r²SCAN+rVV10 is usually too narrow, so it needn't be nearer the real one than the gap without."], "caution": "Some of these results are doubtful; see the notes after them.", "structure": {"cell": {"a": 5.477, "c": 5.19}, "sites": [["K", "1a", 0, 0, 0], ["Pa", "1d", 0.5, 0.5, 0.5], ["Se", "2e", 0, 0.5, 0.5], ["S", "1c", 0.5, 0.5, 0]], "relaxed_in": "r²SCAN+rVV10", "before_relaxation": {"source": "a calculated one from the Alexandria database", "space_group": "P4/mmm", "cell": {"a": 5.526, "c": 5.226}, "sites": [["K", "1a", 0, 0, 0], ["Pa", "1d", 0.5, 0.5, 0.5], ["Se", "2e", 0, 0.5, 0.5], ["S", "1c", 0.5, 0.5, 0]]}}, "values": {"formation_energy_eV_per_atom": -1.613, "energy_above_hull_meV_per_atom": 39, "cohesive_energy_eV_per_atom": 4.87, "band_gap_eV": 1.09, "gap_is_direct": true, "least_direct_gap_eV": 1.09, "density_g_per_cm3": 4.91, "volume_Å3_per_atom": 31.14, "magnetic_order": "none", "formation_energy_with_spin_orbit_eV_per_atom": -1.623, "band_gap_with_spin_orbit_eV": 0.81, "least_direct_gap_with_spin_orbit_eV": 0.81, "dimensions_of_bonding": 3, "is_polar": false, "nearest_neighbours_Å": {"Pa–S": 2.6, "Pa–Se": 2.74, "K–Se": 3.77}, "neighbours": {"K": "8 Se at 3.77 Å and 4 S at 3.87 Å [KSe₈S₄ cuboctahedron]", "Pa": "2 S at 2.60 Å and 4 Se at 2.74 Å [PaS₂Se₄ octahedron]", "Se": "2 Pa at 2.74 Å (180° apart) and 4 K at 3.77 Å", "S": "2 Pa at 2.60 Å (180° apart) and 4 K at 3.87 Å"}, "lowest_mixture_of_other_formulas": [{"formula": "K3PaSe4", "space_group": "P2/c", "share_of_atoms": 0.4, "formation_energy_eV_per_atom": -1.612, "structure_is_by_analogy": true}, {"formula": "KPa2S5", "space_group": "P2_1/c", "share_of_atoms": 0.32, "formation_energy_eV_per_atom": -1.89, "structure_is_by_analogy": true}, {"formula": "PaSe3", "space_group": "P2_1/m", "share_of_atoms": 0.2, "formation_energy_eV_per_atom": -1.356, "structure_is_by_analogy": true}, {"formula": "KPa2Se5", "space_group": "I4/mcm", "share_of_atoms": 0.08, "formation_energy_eV_per_atom": -1.639, "structure_is_from": "Alexandria"}], "energy_above_that_mixture_meV_per_atom": 39}, "notes_on_the_results": {"notes": ["Through its 4 Se and 2 S, Pa shares corners with 6 Pa (Pa–S/Se–Pa 180°). That count leaves out K.", "The formation energy is relative to bcc K, tetragonal Pa, trigonal Se and orthorhombic S₈.", "No moments survive from a start with parallel spins.", "The band gap is direct, at A.", "At its size, the gap in r²SCAN+rVV10 is typically 20 to 40% too narrow, by our tests, and can be under half the real one."]}, "run_times": {"relaxation_and_ground_state": ["The learned potential PET-MAD, first guess at the structure, which DFT may not use (5 atoms): 19 s on 4 vCPUs (Intel Xeon).", "r²SCAN+rVV10 single point, 2 runs (5 atoms): 5 s (36 k-points) and 11 s (54 k-points, spin-polarised) on 4 vCPUs (Intel Xeon).", "r²SCAN+rVV10 relaxation, 2 runs (5 atoms, 4 steps): 12 s (54 k-points) and 15 s (250 k-points) on 4 vCPUs (Intel Xeon).", "r²SCAN+rVV10 single point with band energies, 2 runs (5 atoms, 54 k-points): 8 s (bands at 58 k-points) and 9 s (bands at 15 k-points) on 4 vCPUs (Intel Xeon).", "r²SCAN+rVV10+SOC single point with band energies (5 atoms, 36 k-points, bands at 9 k-points): 10 s on 4 vCPUs (Intel Xeon).", "r²SCAN+rVV10+SOC single point with band energies (5 atoms, 36 k-points, with a search for the band edges over many further k-points): 11 s on 16 vCPUs (Intel Xeon).", "Together these used 8.9 vCPU-minutes."]}}